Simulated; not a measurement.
{"formula": "CrBr3", "space_group": "R-3", "property": "relaxed structure and ground state", "method": {"name": "r²SCAN+U+rVV10 (U = 1 eV on Cr)", "program": "dft", "in_general": "The crystal is relaxed with density functional theory in a plane-wave PAW code, using r²SCAN+U+rVV10, with spin. That is r²SCAN, a meta-GGA functional, with the nonlocal rVV10 term for dispersion forces and Dudarev's U of 1.4 eV on Ti, 1 eV on V, 1 eV on Cr, 1.7 eV on Mn, 2.5 eV on Fe, 2.3 eV on Co, 2.4 eV on Ni, 2.7 eV on Mo and 3 eV on W. DFT starts from a learned potential's guess (PET-MAD or PET-OMat) where that lies near the starting structure, and from the starting structure too where the guess goes far. A few collinear magnetic orders are tried wherever a moment survives, and the relaxation keeps the starting symmetry unless such an order, or an order of the orbitals, lowers it. All this is at 0 K, for perfectly ordered crystals, without zero-point energy or spin–orbit coupling. Each U acts on the metal's d orbitals, made orthogonal to its neighbours' orbitals. Shinagawa et al. fitted the values to oxides' enthalpies and cathodes' voltages (2026, arXiv:2611.35542), and we refitted V's and Fe's to measured enthalpies, since theirs act on other orbitals and are too strong on these. With a U the d electrons can settle in several states. So where a magnetic ion's electrons have a choice of orbitals, or a magnet has little or no gap, the DFT code searches for the lowest state within the cell. Where its orbitals have less symmetry than the crystal, the atoms are free to follow. Bonding puts some charge into orbitals that are formally empty, most often under 0.4 of an electron for each orbital and spin, but up to about 0.75 in those that point at the anions around trivalent or tetravalent Mn or Ni. So a d shell's printed occupations add up to more than its ion's count, by about 0.3 for a divalent ion in an oxide, 1 for a trivalent one, 2 for a tetravalent one, and 2 to 4.5 where it is formally empty.", "caveats": ["The reference energies of O₂, F₂, Cl₂ and each metal with a U, and most values of U, were fitted to measured formation enthalpies, which may have included this crystal's.", "It is sometimes given in P3, a subgroup of this structure's R-3."]}, "values": {"volume_Å3_per_atom": 26.61, "density_g_per_cm3": 4.55, "formation_energy_eV_per_atom": -0.996, "band_gap_eV": 2.09, "least_direct_gap_eV": 2.12, "magnetic_order": "ferromagnetic", "net_spin_moment_μB_per_formula_unit": 3.0, "largest_atomic_spin_moment_μB": 2.91}, "structure": {"cell": {"a": 6.34, "c": 18.343}, "sites": [["Cr", "6c", 0, 0, 0.1664], ["Br", "18f", -0.0184, 0.3159, 0.0883]], "relaxed_in": "r²SCAN+U+rVV10 (U = 1 eV on Cr)", "starting_structure": "a measured one from the Crystallography Open Database", "before_relaxation": {"space_group": "R-3", "cell": {"a": 6.26, "c": 18.2}, "sites": [["Cr", "6c", 0, 0, 0.1667], ["Br", "18f", 0, 0.3333, 0.0887]]}}, "measured": ["Measured at an unlisted temperature: a = 6.260 Å and c = 18.200 Å (Kongelige Norske Videnskapers Selskab, Forhandlinger 5, 42, 1932; COD 1010151). Cells that old were often given in kX units, and so may be 0.2% too short. The relaxed volume is 3.4% larger. In the measured cell, the relaxed fractional coordinates put every atom within 0.12 Å of its measured place."], "notes_on_the_results": {"notes": ["Relaxed CrBr₃: space group R-3, 8 atoms in the primitive cell, 26.61 Å³ per atom, 4.55 g/cm³", "Neighbours: Cr has 6 Br at 2.51 Å [CrBr₆ octahedron, angles 86 to 93°]. Br has 2 Cr at 2.51 Å (94° apart). The shortest Cr–Cr distance is 3.66 Å.", "The strongest bonds, judged by their lengths, form layers, and the shortest contact between those is Br–Br at 3.84 Å.", "DFT ends in this structure both from the starting structure and from a learned potential's guess.", "Formation energy: −0.996 eV per atom, from Cr's fitted energy and solid Br₂ (space group Cmce).", "Magnetism: ferromagnetic, with a net moment of 3.00 μB per formula unit (μ₀M = 0.328 T). The moments within atomic spheres, whose radii are about 0.4 of each atom's shortest bond and so grow with it, are Cr 2.91, Br −0.06 μB.", "This is the lowest state found from ten collinear starts. On the structure relaxed from parallel spins, rougher runs with fewer k-points give the states these energies in meV per Cr, by the share of Cr–Cr pairs that are opposed: parallel, 0; none at 3.66 Å, all at 6.11 Å and all at 7.13 Å, +1.7; 1/3 at 3.66 Å, none at 6.11 Å and 1/3 at 7.13 Å, +8.6; 1/3 at 3.66 Å, none at 6.11 Å and 4/9 at 7.13 Å, +8.6; all at 3.66 Å, all at 6.11 Å and 1/3 at 7.13 Å, +20. With the full k-points, and relaxed only where that promised a gain, the best other state lies 1.6 meV per Cr higher. The list leaves out further states, from +8.8 up.", "Occupations of the d shells' natural orbitals, out of 1 for each spin, with U = 1 eV on Cr: Cr, majority 0.99 × 3, 0.43 × 2 and minority 0.26 × 2, 0.07 × 3.", "Band gap (r²SCAN+U+rVV10): 2.09 eV, indirect, from a point near k = (0.35, 0.15, 0.82) to a point near k = (0.2, 0.28, 1.07). At their nearest, the two edges' k-points lie 0.18 Å⁻¹ apart. Both edges belong to the majority spin. The least direct gap within one spin is 2.12 eV, at a point near k = (0.3, 0.2, 1). Here k is in the reciprocal axes of the conventional cell."]}, "run_times": {"this_calculation": ["r²SCAN+U+rVV10 single point, 9 runs: from 4 s (8 atoms, 3×3×3 k-mesh, light settings) to 12 s (16 atoms, 16 k-points, spin-polarised, light settings) on 4 vCPUs, summing to 65 s.", "r²SCAN+U+rVV10 single point, 2 runs (16 atoms, 16 k-points, spin-polarised, light settings): 13 to 17 s each on 16 vCPUs (Intel Xeon).", "r²SCAN+U+rVV10 single point, 2 runs (spin-polarised, light settings): 3 s (16 atoms, 16 k-points) and 3 s (32 atoms, 8 k-points) on one H100 GPU.", "r²SCAN+U+rVV10 relaxation, 5 runs (spin-polarised): from 6 s (8 atoms, 50 k-points, 2 steps) to 10 s (16 atoms, 100 k-points, 2 steps) on 16 vCPUs (AMD EPYC), summing to 37 s.", "r²SCAN+U+rVV10 single point with band energies, 3 runs (8 atoms, 200 k-points, spin-polarised): from 8 s (bands at 49 k-points) to 9 s (bands at 69 k-points) on 16 vCPUs (AMD EPYC), summing to 25 s.", "Together these used 29 vCPU-minutes and 6 s of an H100."]}}